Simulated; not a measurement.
{"formula": "Y5Al3", "space_group": "I4/mcm", "property": "orbital make-up of the electronic states", "method": {"name": "r²SCAN, with Löwdin's projections of the states", "program": "our DFT code", "known_error": "In our tests on 61 crystals, our DFT code and VASP agreed within 0.05 eV on a centre and 1 point on a share nine times in ten, but another choice of orbitals often changes a share by 10 to 60% of itself, and typically moves a centre by 0.1 eV, or by 0.3 for an early metal's d and 0.7 for a metal's p."}, "notes": ["Our DFT code projects the states on free atoms' orbitals, made orthogonal by Löwdin's method, and our own script averages over energy, so counts and shares are approximate.", "A shell's centre is the mean energy of the middle 80% of its filled states, over all its element's atoms, and its marks are the means around their 10% and 90% points. Its count includes its share of the bonds, so a formally empty shell has one too.", "Energies are from the Fermi level, and states are counted down to −17 eV. A shell may have gaps between its marks, so its centre is a mean and needn't be a level. Weight in a distant band can pull a mark far out, and the centre too.", "Densities of states are of both spins, and are converged to about 5%, except beside narrow peaks and in dips. Those at the Fermi level are averaged over about 0.1 eV, so beside a steep edge they take in its tail.", "The rest of the states lies in shells that aren't named, such as most elements' outer s, or in no orbital, as between the atoms. Most metals' empty p shells aren't projected on, so their neighbours' counts and shares take in part of that weight.", "The d shell of Y is wide enough to take in part of the neighbours' states, so its weight in the filled states and at the Fermi level can be too high."], "caution": "The crystal's structure or ground state is in some doubt; see the notes after the results.", "values": {"filled_shells": {"Y 4d": {"electrons_per_atom": 1.9, "centre_eV": -1.38, "lower_mark_eV": -4.1, "upper_mark_eV": -0.3}, "Al 3p": {"electrons_per_atom": 2.6, "centre_eV": -1.52, "lower_mark_eV": -3.6, "upper_mark_eV": -0.5}}, "states_at_the_fermi_level_per_eV_per_atom": 0.69, "mean_states_per_eV_per_atom_in_ranges_from_the_fermi_level": {"−1.5 to 0 eV": 0.94, "−0.3 to 0 eV": 0.56, "0 to 0.3 eV": 0.88, "0 to 1.5 eV": 0.97}, "shares_at_the_fermi_level_percent": {"Y 4d": 75, "Al 3p": 17, "the rest": 8}, "states_at_the_fermi_level_per_eV_per_atom_of_its_element": {"Y 4d": 0.83, "Al 3p": 0.31}}, "structure": {"cell": {"a": 7.841, "c": 14.184}, "sites": [["Y", "4c", 0, 0, 0], ["Y", "16l", 0.1692, 0.6692, 0.1475], ["Al", "4a", 0, 0, 0.25], ["Al", "8h", 0.3795, 0.8795, 0]], "relaxed_in": "r²SCAN", "starting_structure": "a calculated one from the Alexandria database"}, "ground_state": {"method": "r²SCAN", "program": "our DFT code", "energy_above_hull_meV_per_atom": 7, "magnetic_order": "ferromagnetic", "kind_of_order_is_decided_in_this_method": false}, "notes_on_the_results": {"notes": ["Within 1.5 eV of the Fermi level the density of states, per eV and atom and averaged over about 0.1 eV, is highest (1.58) at +0.45 eV. It stays above half of that from +0.08 to +0.97 eV. Within 1.5 eV of the Fermi level it is lowest (0.29) at the upper end of that range.", "The remaining notes are on the crystal's structure and ground state.", "Learned potentials relaxed some other structures of this formula and put them higher, and DFT didn't calculate them, so one may still be lower.", "The magnetic order is undecided, since a rougher run with opposed spins, which are slight within the atomic spheres, ended near or below parallel spins and wasn't followed up. DFT often gives a metal weak moments that the real one lacks, so this one's may not be real."]}, "run_times": {"this_property": ["Our DFT code, r²SCAN single point with density of states, 2 runs (16 atoms, 5×5×5 k-mesh, 10×10×10 k-mesh for the density of states, spin-polarised): 66 to 71 s each on 16 vCPUs (AMD EPYC)."]}}